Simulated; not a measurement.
{"material": "monolayer BiOBr on PdTe₂", "family": "contacts to monolayer semiconductors", "design": {"channel": "BiOBr", "contact": "PdTe2", "face": null}, "system": "monolayer BiOBr on PdTe₂", "channel": "BiOBr", "contact": "PdTe₂", "contact_structure": "1T", "contact_face": "(0001)", "method": "One unstrained sheet on a slab of the contact, relaxed in r²SCAN+rVV10 by our DFT code, with 0.1 eV of Gaussian smearing, from a structure that the learned potential PET-MAD had chosen and relaxed. The Fermi level and the electrostatic potential are from r²SCAN+rVV10 single points in our DFT code. The work of separation is from r²SCAN+rVV10 single points on the whole and its two parts, in our DFT code. The free sheet's HSE06 band edges, from our DFT code, with spin–orbit shifts from HSE06 runs with and without the coupling in our DFT code, are placed by the electrostatic potential at the sheet's innermost atoms. The values are the cells' weighted mean. The check against measurements used spin–orbit shifts from r²SCAN+rVV10 in VASP, and wasn't repeated with the shifts that are used here.", "check_against_measurements": {"summary": "Against published spectra of 18 monolayers on clean conductors (such as those of Bruix et al.), hole barriers were 0.20 eV off (root mean square, and 0.64 at worst), and the change from one channel to another 0.13 eV off, while three monolayer transistors' electron barriers (Xing et al. and Liu et al.) were 0.16 to 0.63 eV under the calculated ones. The change from one contact to another is much less sure: in those spectra it was 0.23 eV off, no better than predicting no change (0.20), and in devices, mostly of thicker flakes that were calculated as one sheet, it was 0.34 eV off against 0.42, a gain that rests on one laboratory's series, with only 5 of 14 large calculated changes measured at half their size or more. One more measured contact gave no result, as its relaxation didn't settle. A later comparison, with one spectrum each of MoSSe, WSSe, PtTe₂, phosphorene, arsenene and PbI₂ (such as that of Sakano et al.), was worse: their hole barriers were 0.38 eV off (0.73 for phosphorene), and a change of channel 0.41 eV, against 0.73 for predicting none. Beyond those, only the dichalcogenides of Mo and W, PtSe₂, InSe and GaSe were compared. The other properties, the metallic compounds and most of the other contacts weren't.", "properties": {"electron barrier": {"bar": "missed, with an error of 0.23 eV in a change of contact in spectra, against 0.20 for predicting no change, though it met the bar in devices and, over all the spectra, for a change of channel", "least_change_taken_as_resolved": "0.45 eV"}, "hole barrier": {"bar": "missed, with an error of 0.23 eV in a change of contact in spectra, against 0.20 for predicting no change, though it met the bar in devices and, over all the spectra, for a change of channel", "least_change_taken_as_resolved": "0.45 eV"}}, "failed": {"a barrier's change between two contacts, against spectra": "an error in a change of 0.23 eV, against a bar of 0.40 and 0.20 for predicting no change, though it beat that against devices"}}, "limits": "This is an ideal, clean and static contact to an undoped sheet, unlike a metal that is evaporated straight onto one. The free sheet's edges are moved rigidly, which leaves out the contact's screening of the gap and the mixing of their states. Barriers read from transistors can be far lower. Only pure Fe, Co and Ni have spin, and no charge density wave is looked for, though a contact's free top layer can relax into one. The sheet can shift one thin slab's work function by up to about 0.3 eV.", "caution": "Some of these results are doubtful; see the notes after them.", "definitions": "The electron barrier is the sheet's conduction edge less the Fermi level, and the hole barrier the Fermi level less its valence edge. The spacing is between the two facing planes of atoms. The work of separation parts the two without letting either relax.", "free_sheet": {"structure": "matlockite type", "lattice_A": [3.898, 3.898], "ionisation_energy_eV": 7.879, "electron_affinity_eV": 4.886}, "values": {"electron_barrier_eV": -0.171, "hole_barrier_eV": 3.165, "work_function_of_slab_underside_eV": 4.791, "vacuum_level_change_on_adding_sheet_eV": -0.049, "rigid_work_of_separation_J_per_m2": 0.218, "spacing_between_outer_planes_A": 3.503}, "cells": [{"contact_thickness": "2 layers", "contact_strains": [0.0187, -0.0198], "area_A2": 212.77, "weight": 1, "values": {"electron_barrier_eV": -0.171, "hole_barrier_eV": 3.165, "work_function_of_slab_underside_eV": 4.791, "vacuum_level_change_on_adding_sheet_eV": -0.049, "rigid_work_of_separation_J_per_m2": 0.218, "spacing_between_outer_planes_A": 3.503}, "largest_force_eV_per_A": 0.036, "structure_from_learned_potential": {"cell_A": [[3.898, 11.695, 0.0], [-15.594, 7.797, 0.0], [0.0, 0.0, 31.241]], "symbols": ["Bi", "Br", "Bi", "O", "O", "Br", "Bi", "Br", "Bi", "O", "O", "Br", "Bi", "Br", "Bi", "O", "O", "Br", "Bi", "Br", "Bi", "O", "O", "Br", "Bi", "Br", "Bi", "O", "O", "Br", "Bi", "Br", "Bi", "O", "O", "Br", "Bi", "Br", "Bi", "O", "O", "Br", "Bi", "Br", "Bi", "O", "O", "Br", "Bi", "Br", "Bi", "O", "O", "Br", "Bi", "Br", "Bi", "O", "O", "Br", "Bi", "Br", "Bi", "O", "O", "Br", "Bi", "Br", "Bi", "O", "O", "Br", "Bi", "Br", "Bi", "O", "O", "Br", "Bi", "Br", "Bi", "O", "O", "Br", "Te", "Te", "Te", "Te", "Te", "Te", "Te", "Te", "Te", "Te", "Te", "Te", "Te", "Te", "Te", "Pd", "Pd", "Pd", "Pd", "Pd", "Pd", "Pd", "Pd", "Pd", "Pd", "Pd", "Pd", "Pd", "Pd", "Pd", "Te", "Te", "Te", "Te", "Te", "Te", "Te", "Te", "Te", "Te", "Te", "Te", "Te", "Te", "Te", "Te", "Te", "Te", "Te", "Te", "Te", "Te", "Te", "Te", "Te", "Te", "Te", "Te", "Te", "Te", "Pd", "Pd", "Pd", "Pd", "Pd", "Pd", "Pd", "Pd", "Pd", "Pd", "Pd", "Pd", "Pd", "Pd", "Pd", "Te", "Te", "Te", "Te", "Te", "Te", "Te", "Te", "Te", "Te", "Te", "Te", "Te", "Te", "Te"], "positions_A": [[-19.17, 20.682, 22.63], [-17.223, 22.622, 24.232], [-17.224, 22.632, 20.125], [-19.174, 22.627, 21.36], [-17.226, 20.678, 21.359], [-19.22, 20.639, 18.461], [-19.17, 24.574, 22.639], [-17.221, 26.523, 24.24], [-17.223, 26.526, 20.146], [-19.169, 26.521, 21.388], [-17.219, 24.567, 21.374], [-19.138, 24.568, 18.472], [-19.171, 28.478, 22.65], [-17.225, 30.432, 24.236], [-17.229, 30.427, 20.145], [-19.176, 30.433, 21.391], [-17.222, 28.476, 21.386], [-19.16, 28.461, 18.55], [-15.277, 16.789, 22.629], [-13.328, 18.738, 24.228], [-13.328, 18.734, 20.12], [-15.276, 18.736, 21.355], [-13.327, 16.799, 21.364], [-15.276, 16.772, 18.471], [-15.273, 20.682, 22.624], [-13.327, 22.626, 24.234], [-13.325, 22.635, 20.126], [-15.274, 22.627, 21.363], [-13.325, 20.682, 21.36], [-15.288, 20.678, 18.454], [-15.27, 24.576, 22.637], [-13.326, 26.532, 24.24], [-13.327, 26.528, 20.125], [-15.27, 26.523, 21.382], [-13.325, 24.579, 21.371], [-15.255, 24.568, 18.473], [-15.27, 28.477, 22.639], [-13.326, 30.432, 24.23], [-13.329, 30.426, 20.125], [-15.277, 30.428, 21.37], [-13.326, 28.483, 21.368], [-15.279, 28.428, 18.506], [-11.381, 16.794, 22.63], [-9.429, 18.735, 24.233], [-9.428, 18.735, 20.131], [-11.375, 18.739, 21.358], [-9.427, 16.794, 21.367], [-11.361, 16.816, 18.462], [-11.378, 20.686, 22.631], [-9.432, 22.635, 24.239], [-9.43, 22.639, 20.143], [-11.378, 22.637, 21.376], [-9.427, 20.687, 21.374], [-11.359, 20.734, 18.478], [-11.379, 24.587, 22.639], [-9.432, 26.543, 24.237], [-9.433, 26.532, 20.131], [-11.379, 26.536, 21.375], [-9.432, 24.594, 21.379], [-11.386, 24.605, 18.485], [-7.478, 12.893, 22.641], [-5.53, 14.834, 24.234], [-5.532, 14.836, 20.13], [-7.48, 14.84, 21.366], [-5.534, 12.889, 21.37], [-7.534, 12.874, 18.499], [-7.48, 16.786, 22.635], [-5.527, 18.728, 24.238], [-5.527, 18.732, 20.147], [-7.475, 18.734, 21.375], [-5.524, 16.778, 21.372], [-7.448, 16.807, 18.473], [-7.481, 20.686, 22.645], [-5.532, 22.638, 24.241], [-5.534, 22.636, 20.156], [-7.482, 22.642, 21.392], [-5.527, 20.683, 21.39], [-7.452, 20.727, 18.529], [-7.483, 24.593, 22.646], [-5.532, 26.541, 24.236], [-5.537, 26.533, 20.134], [-7.482, 26.542, 21.372], [-5.537, 24.596, 21.382], [-7.519, 24.612, 18.499], [-9.037, 5.339, 15.065], [-11.62, 8.411, 15.031], [0.08, -0.168, 15.088], [-2.5, 2.993, 15.137], [-5.133, 6.14, 15.114], [-7.724, 9.248, 15.024], [-10.286, 12.311, 15.069], [1.402, 3.733, 15.119], [-1.228, 6.903, 15.161], [-3.828, 10.054, 15.077], [-6.383, 13.132, 15.054], [-9.027, 16.224, 15.071], [2.677, 7.647, 15.124], [0.08, 10.798, 15.115], [-2.493, 13.939, 15.099], [-7.302, 6.918, 13.705], [-9.913, 10.019, 13.667], [-13.816, 9.237, 13.71], [-0.792, 4.588, 13.779], [-3.397, 7.717, 13.757], [-5.995, 10.827, 13.672], [-8.59, 13.915, 13.703], [-12.496, 13.136, 13.745], [0.49, 8.478, 13.766], [-2.091, 11.622, 13.729], [-4.677, 14.722, 13.705], [-11.214, 6.11, 13.676], [-11.216, 17.027, 13.716], [1.794, 12.382, 13.746], [-4.675, 3.824, 13.751], [-9.49, 7.697, 12.335], [-12.115, 10.838, 12.359], [-0.404, 2.288, 12.396], [-2.954, 5.412, 12.414], [-5.569, 8.496, 12.364], [-8.194, 11.613, 12.333], [-10.788, 14.716, 12.376], [0.915, 6.171, 12.418], [-1.679, 9.296, 12.403], [-4.264, 12.416, 12.353], [-6.871, 15.493, 12.348], [-13.412, 6.923, 12.352], [2.191, 10.064, 12.394], [-0.373, 13.213, 12.392], [-6.848, 4.612, 12.373], [-9.096, 5.458, 9.735], [-11.695, 8.577, 9.735], [0.0, 0.0, 9.735], [-2.599, 3.119, 9.735], [-5.198, 6.238, 9.735], [-7.797, 9.356, 9.735], [-10.396, 12.475, 9.735], [1.3, 3.898, 9.735], [-1.3, 7.017, 9.735], [-3.898, 10.136, 9.735], [-6.497, 13.255, 9.735], [-9.096, 16.374, 9.735], [2.599, 7.797, 9.735], [0.0, 10.916, 9.735], [-2.599, 14.034, 9.735], [-7.364, 7.017, 8.382], [-9.963, 10.136, 8.382], [-13.861, 9.356, 8.382], [-0.866, 4.678, 8.382], [-3.465, 7.797, 8.382], [-6.064, 10.916, 8.382], [-8.663, 14.034, 8.382], [-12.562, 13.255, 8.382], [0.433, 8.577, 8.382], [-2.166, 11.695, 8.382], [-4.765, 14.814, 8.382], [-11.262, 6.238, 8.382], [-11.262, 17.153, 8.382], [1.733, 12.475, 8.382], [-4.765, 3.898, 8.382], [-9.53, 7.797, 7.0], [-12.129, 10.916, 7.0], [-0.433, 2.339, 7.0], [-3.032, 5.458, 7.0], [-5.631, 8.577, 7.0], [-8.23, 11.695, 7.0], [-10.829, 14.814, 7.0], [0.866, 6.238, 7.0], [-1.733, 9.356, 7.0], [-4.332, 12.475, 7.0], [-6.931, 15.594, 7.0], [-13.428, 7.017, 7.0], [2.166, 10.136, 7.0], [-0.433, 13.255, 7.0], [-6.931, 4.678, 7.0]]}, "structure_after_dft": {"cell_A": [[3.898, 11.695, 0.0], [-15.594, 7.797, 0.0], [0.0, 0.0, 31.241]], "symbols": ["Bi", "Br", "Bi", "O", "O", "Br", "Bi", "Br", "Bi", "O", "O", "Br", "Bi", "Br", "Bi", "O", "O", "Br", "Bi", "Br", "Bi", "O", "O", "Br", "Bi", "Br", "Bi", "O", "O", "Br", "Bi", "Br", "Bi", "O", "O", "Br", "Bi", "Br", "Bi", "O", "O", "Br", "Bi", "Br", "Bi", "O", "O", "Br", "Bi", "Br", "Bi", "O", "O", "Br", "Bi", "Br", "Bi", "O", "O", "Br", "Bi", "Br", "Bi", "O", "O", "Br", "Bi", "Br", "Bi", "O", "O", "Br", "Bi", "Br", "Bi", "O", "O", "Br", "Bi", "Br", "Bi", "O", "O", "Br", "Te", "Te", "Te", "Te", "Te", "Te", "Te", "Te", "Te", "Te", "Te", "Te", "Te", "Te", "Te", "Pd", "Pd", "Pd", "Pd", "Pd", "Pd", "Pd", "Pd", "Pd", "Pd", "Pd", "Pd", "Pd", "Pd", "Pd", "Te", "Te", "Te", "Te", "Te", "Te", "Te", "Te", "Te", "Te", "Te", "Te", "Te", "Te", "Te", "Te", "Te", "Te", "Te", "Te", "Te", "Te", "Te", "Te", "Te", "Te", "Te", "Te", "Te", "Te", "Pd", "Pd", "Pd", "Pd", "Pd", "Pd", "Pd", "Pd", "Pd", "Pd", "Pd", "Pd", "Pd", "Pd", "Pd", "Te", "Te", "Te", "Te", "Te", "Te", "Te", "Te", "Te", "Te", "Te", "Te", "Te", "Te", "Te"], "positions_A": [[-19.171, 20.68, 22.615], [-17.223, 22.62, 24.206], [-17.225, 22.633, 20.106], [-19.176, 22.627, 21.359], [-17.228, 20.677, 21.354], [-19.21, 20.652, 18.511], [-19.171, 24.575, 22.623], [-17.221, 26.521, 24.214], [-17.223, 26.526, 20.123], [-19.172, 26.523, 21.38], [-17.223, 24.568, 21.366], [-19.156, 24.569, 18.518], [-19.173, 28.477, 22.63], [-17.222, 30.43, 24.212], [-17.226, 30.429, 20.128], [-19.177, 30.431, 21.383], [-17.225, 28.475, 21.376], [-19.165, 28.464, 18.572], [-15.278, 16.787, 22.611], [-13.329, 18.739, 24.2], [-13.327, 18.733, 20.101], [-15.277, 18.734, 21.347], [-13.327, 16.795, 21.355], [-15.276, 16.772, 18.506], [-15.274, 20.682, 22.605], [-13.329, 22.626, 24.205], [-13.328, 22.636, 20.102], [-15.277, 22.628, 21.354], [-13.327, 20.682, 21.351], [-15.285, 20.678, 18.496], [-15.273, 24.575, 22.618], [-13.325, 26.531, 24.208], [-13.327, 26.528, 20.113], [-15.276, 26.523, 21.373], [-13.328, 24.577, 21.364], [-15.269, 24.57, 18.508], [-15.275, 28.476, 22.621], [-13.323, 30.43, 24.203], [-13.327, 30.426, 20.107], [-15.278, 30.426, 21.364], [-13.328, 28.482, 21.362], [-15.279, 28.442, 18.541], [-11.383, 16.791, 22.613], [-9.433, 18.738, 24.207], [-9.428, 18.734, 20.116], [-11.376, 18.738, 21.352], [-9.427, 16.793, 21.363], [-11.363, 16.806, 18.5], [-11.38, 20.687, 22.61], [-9.434, 22.638, 24.21], [-9.431, 22.639, 20.119], [-11.379, 22.638, 21.363], [-9.427, 20.687, 21.367], [-11.361, 20.72, 18.518], [-11.379, 24.584, 22.617], [-9.432, 26.545, 24.208], [-9.432, 26.533, 20.107], [-11.378, 26.534, 21.364], [-9.432, 24.592, 21.368], [-11.386, 24.598, 18.515], [-7.48, 12.89, 22.626], [-5.528, 14.834, 24.211], [-5.532, 14.837, 20.119], [-7.481, 14.84, 21.366], [-5.535, 12.886, 21.368], [-7.517, 12.876, 18.539], [-7.481, 16.786, 22.623], [-5.53, 18.729, 24.214], [-5.528, 18.731, 20.131], [-7.477, 18.734, 21.372], [-5.528, 16.779, 21.37], [-7.457, 16.801, 18.516], [-7.482, 20.687, 22.626], [-5.532, 22.639, 24.215], [-5.532, 22.637, 20.136], [-7.481, 22.641, 21.381], [-5.528, 20.683, 21.382], [-7.457, 20.716, 18.562], [-7.484, 24.591, 22.624], [-5.533, 26.543, 24.211], [-5.533, 26.534, 20.118], [-7.481, 26.541, 21.363], [-5.535, 24.593, 21.375], [-7.504, 24.603, 18.535], [-9.051, 5.348, 15.004], [-11.634, 8.422, 14.968], [0.064, -0.161, 15.023], [-2.512, 3.001, 15.067], [-5.152, 6.148, 15.045], [-7.743, 9.25, 14.957], [-10.302, 12.32, 14.996], [1.39, 3.741, 15.046], [-1.246, 6.905, 15.074], [-3.846, 10.05, 15.004], [-6.406, 13.14, 14.985], [-9.042, 16.23, 15.01], [2.657, 7.653, 15.058], [0.059, 10.798, 15.046], [-2.51, 13.942, 15.03], [-7.317, 6.92, 13.628], [-9.923, 10.023, 13.593], [-13.825, 9.237, 13.635], [-0.805, 4.583, 13.69], [-3.415, 7.711, 13.668], [-6.01, 10.827, 13.602], [-8.605, 13.923, 13.624], [-12.51, 13.14, 13.662], [0.476, 8.475, 13.682], [-2.107, 11.616, 13.651], [-4.694, 14.725, 13.633], [-11.225, 6.115, 13.61], [-11.228, 17.029, 13.647], [1.78, 12.378, 13.671], [-4.693, 3.821, 13.673], [-9.501, 7.695, 12.272], [-12.119, 10.83, 12.29], [-0.412, 2.269, 12.324], [-2.974, 5.394, 12.335], [-5.585, 8.493, 12.293], [-8.2, 11.612, 12.267], [-10.801, 14.717, 12.305], [0.903, 6.16, 12.338], [-1.691, 9.285, 12.326], [-4.278, 12.41, 12.288], [-6.884, 15.498, 12.283], [-13.417, 6.916, 12.291], [2.185, 10.054, 12.326], [-0.386, 13.198, 12.323], [-6.866, 4.604, 12.304], [-9.096, 5.458, 9.811], [-11.695, 8.577, 9.811], [0.0, 0.0, 9.811], [-2.599, 3.119, 9.811], [-5.198, 6.238, 9.811], [-7.797, 9.356, 9.811], [-10.396, 12.475, 9.811], [1.3, 3.898, 9.811], [-1.3, 7.017, 9.811], [-3.898, 10.136, 9.811], [-6.497, 13.255, 9.811], [-9.096, 16.374, 9.811], [2.599, 7.797, 9.811], [0.0, 10.916, 9.811], [-2.599, 14.034, 9.811], [-7.364, 7.017, 8.468], [-9.963, 10.136, 8.468], [-13.861, 9.356, 8.468], [-0.866, 4.678, 8.468], [-3.465, 7.797, 8.468], [-6.064, 10.916, 8.468], [-8.663, 14.034, 8.468], [-12.562, 13.255, 8.468], [0.433, 8.577, 8.468], [-2.166, 11.695, 8.468], [-4.765, 14.814, 8.468], [-11.262, 6.238, 8.468], [-11.262, 17.153, 8.468], [1.733, 12.475, 8.468], [-4.765, 3.898, 8.468], [-9.53, 7.797, 7.088], [-12.129, 10.916, 7.088], [-0.433, 2.339, 7.088], [-3.032, 5.458, 7.088], [-5.631, 8.577, 7.088], [-8.23, 11.695, 7.088], [-10.829, 14.814, 7.088], [0.866, 6.238, 7.088], [-1.733, 9.356, 7.088], [-4.332, 12.475, 7.088], [-6.931, 15.594, 7.088], [-13.428, 7.017, 7.088], [2.166, 10.136, 7.088], [-0.433, 13.255, 7.088], [-6.931, 4.678, 7.088]]}}], "notes_on_the_results": {"notes": ["the contact's top layer has distorted, by up to 0.07 Å, as in a charge density wave that fits this cell or by the sheet's pull, while the slab's bottom was held flat, so the barriers and the step in the vacuum level include any change that this makes in the contact", "in the slab's own method the sheet's conduction edge lies at +0.01 eV from the Fermi level, so with 0.1 eV of smearing electrons enter that band and hold the Fermi level there; the electron barrier uses HSE06's edge with its spin–orbit shift, which lies at −0.18 eV from that one", "a negative electron barrier means that there is none, and its size is overstated, by up to 0.18 eV, since in the slab's own method, which has no spin–orbit coupling, that band begins to fill so much later"]}, "run_times": ["starting structure from the learned potential PET-MAD (174 atoms): 46 s on 16 vCPUs (AMD EPYC).", "r²SCAN+rVV10 relaxation in our DFT code (174 atoms): 2,325 s on 60 vCPUs (AMD EPYC).", "r²SCAN+rVV10 single point in our DFT code (174 atoms): 479 s on 60 vCPUs (AMD EPYC).", "r²SCAN+rVV10 single points on the whole and its two parts in our DFT code (174 atoms): 503 s on 60 vCPUs (AMD EPYC).", "HSE06 run on the free sheet of BiOBr for its spin–orbit shifts, without the coupling, started from r²SCAN, in our DFT code (6 atoms): 557 s on 16 vCPUs (Intel Xeon).", "HSE06 run on the free sheet of BiOBr for its spin–orbit shifts, with the coupling, started from r²SCAN, in our DFT code (6 atoms): 3,389 s on 16 vCPUs (Intel Xeon)."]}